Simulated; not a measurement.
{"formula": "C14H13ClO4", "space_group": "P-1", "property": "band gap", "method": {"name": "HSE06, without phonons or spin–orbit coupling, but for the values that name the coupling", "program": "dft", "known_error": ""}, "notes": ["Coordinates of k are in the reciprocal axes of the conventional cell."], "structure": {"cell": {"a": 6.793, "b": 7.276, "c": 12.927, "alpha": 80.6, "beta": 76.17, "gamma": 84.78}, "sites": [["C", "2i", 0.0427, 0.0302, 0.12], ["C", "2i", 0.0528, 0.8434, 0.3862], ["C", "2i", 0.0888, 0.329, 0.1678], ["C", "2i", 0.1146, 0.6682, 0.7764], ["C", "2i", 0.1605, 0.9616, 0.8265], ["C", "2i", 0.1656, 0.1741, 0.1165], ["C", "2i", 0.2152, 0.4932, 0.146], ["C", "2i", 0.2397, 0.811, 0.7733], ["C", "2i", 0.2465, 0.5801, 0.0309], ["C", "2i", 0.2518, 0.4591, 0.3345], ["C", "2i", 0.264, 0.7603, 0.3872], ["C", "2i", 0.2832, 0.5595, 0.2228], ["C", "2i", 0.3553, 0.825, 0.4692], ["C", "2i", 0.4005, 0.729, 0.1995], ["H", "2i", -0.0055, 0.7943, 0.3247], ["H", "2i", 0.0475, 0.1967, 0.5352], ["H", "2i", 0.0582, 0.9949, 0.3686], ["H", "2i", 0.1056, 0.9134, 0.0782], ["H", "2i", 0.0976, 0.6217, 0.0129], ["H", "2i", 0.259, 0.0701, 0.8271], ["H", "2i", 0.2565, 0.7924, 0.5488], ["H", "2i", 0.3224, 0.1676, 0.0723], ["H", "2i", 0.312, 0.4731, 0.9798], ["H", "2i", 0.3416, 0.6984, 0.0097], ["H", "2i", 0.3674, 0.9756, 0.4498], ["H", "2i", 0.3981, 0.8022, 0.7313], ["H", "2i", 0.5049, 0.7559, 0.469], ["O", "2i", 0.2295, 0.2931, 0.359], ["O", "2i", 0.2639, 0.5595, 0.4112], ["O", "2i", 0.4006, 0.814, 0.2844], ["O", "2i", 0.4972, 0.2086, 0.8875], ["Cl", "2i", 0.2211, 0.4776, 0.713]], "relaxed_in": "r²SCAN+rVV10", "starting_structure": "a measured one from the Crystallography Open Database"}, "values": {"band_gap_eV": 3.8, "gap_type": "indirect", "valence_top_at": "zone-boundary point k = (0, 0, 0.5)", "conduction_bottom_at": "zone-boundary point k = (0.5, 0.5, 0.5)", "least_direct_gap_eV": 3.86, "least_direct_gap_at": "zone-boundary point k = (0, 0, 0.5)", "band_gap_with_spin_orbit_eV": 3.8}, "ground_state": {"method": "r²SCAN+rVV10", "program": "dft", "energy_above_hull_meV_per_atom": 219, "band_gap_eV": 2.97, "magnetic_order": "none"}, "notes_on_the_results": {"notes": ["Spin–orbit coupling doesn't change the gap in r²SCAN on this structure, and so is taken not to change HSE06's.", "The remaining notes are on the crystal's structure and ground state.", "Its volume ends 6% smaller than in the measured structure from which it began. The calculation leaves out thermal and zero-point expansion."]}, "run_times": {"this_property": ["HSE06 single point with band energies (64 atoms, 18 k-points, bands at 6 k-points): 52 s on 32 vCPUs (Intel Xeon).", "r²SCAN single point, 2 runs (64 atoms): 18 s (24 k-points) and 18 s (80 k-points) on 16 vCPUs.", "r²SCAN single point with band energies, 2 runs (64 atoms, 24 k-points): 18 s (bands at 30 k-points) and 19 s (bands at 95 k-points) on 16 vCPUs.", "r²SCAN+SOC single point with band energies (64 atoms, 24 k-points, with a search for the band edges over many further k-points): 23 s on 16 vCPUs (AMD EPYC).", "Together these used 53 vCPU-minutes.", "Of these, the runs added for a study of the band edges with spin–orbit coupling (methods run: r²SCAN, r²SCAN+SOC) used 26 vCPU-minutes.", "A calculation may also rest on runs that weren't added for it."]}}